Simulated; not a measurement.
{"film": "hydrogenated amorphous silicon carbonitride (SiCN:H) with 21% H", "guest": "Co", "charge": "+1", "method": "Plane-wave PAW DFT in our DFT code, at Γ, in fixed periodic cells with one added atom of the guest. Many starts were proposed by a learned potential, and r²SCAN found every structure here, with a cutoff of 330 eV, coarse grids and a held total spin. Energies are single points at those structures, with a free spin and the program's search for lower electronic states, in r²SCAN, r²SCAN+rVV10 and PBEsol at 570 eV, and in HSE06 and DD-PBE0 at 510 eV. (The cutoffs are smooth, and the program's warnings quote their upper ends, 10% higher.) Another method may prefer another site, spin or path than r²SCAN's. DD-PBE0 is PBE0 with 1/ε∞ of exact exchange, here 0.23. A full shell with a wide gap was tested for a magnetic state only in r²SCAN. There is no spin–orbit coupling, and no thermal or zero-point term. A cell's highest filled and lowest empty Kohn–Sham levels are given where they lie at the guest, shifted for its images, which can put them outside the gap.", "cells": "The film is modelled by 5 periodic cells, with no surface, which were chosen from 12 for a low energy and a wide gap. Each was built from chosen groups, with no dangling bond, by Wooten, Winer and Weaire's bond switching on our own rough springs, at a chosen 2.35 g/cm³, so its chemistry is assumed, and a deposited film has more defects. The learned potential PET-MAD-S 1.6 then relaxed each, with or without a brief anneal, and kept whichever of 60 or more local disturbances lowered it, and r²SCAN+rVV10 relaxed it to zero stress. This record uses 2 of them. Once relaxed, the first has one twofold N.", "check_against_measurements": "This film and charge haven't been checked. In the method's main check, which it missed, singly charged ions' barriers in SiO₂ and As₂Se₃ were about a quarter too low. Six looser comparisons were from 56% too low to 31% too high, and four disputed or doubtful measurements were missed by factors of 2 to 9.", "known_errors": "Cells' barriers scatter by a median 21% of their mean. A missed chain leaves a barrier too high, and a missed site too low. Searched twice as hard from another seed, 11 barriers under 2.8 eV moved by a mean of 7% (37% at worst). Higher ones are usually too high: 11 moved by a mean of 12% (39% at worst), mostly downwards. The RPA, at r²SCAN's structures, differed from 113 full shells' barriers by a mean of 4%, and VASP's r²SCAN from 14 barriers by 1%. In cells four times as large, 9 barriers at charge +1 moved by a mean of 1.4%, and 3 other saddles weren't found again. Real films have rarer and deeper traps, and other defects, than a few small cells do.", "film_alone": {"atoms_in_a_cell": {"Si": 46, "N": 32, "C": 26, "H": 28}, "density_g_per_cm3": 2.51, "r²SCAN_permittivity_at_Γ_as_a_median_of_three_cells": {"static": 7.48, "optical": 4.29}, "gap_at_Γ_eV": {"r²SCAN": 3.16, "r²SCAN+rVV10": 3.14, "PBEsol": 2.68, "HSE06": 3.91, "DD-PBE0": 4.5}, "flaws_summed_over_these_cells": {"N with 2 bonds": 1, "C with 5 bonds": 1, "Si with 5 bonds": 1, "N with 4 bonds": 1}}, "definitions": "A cell's barrier is the highest top on the lowest chain of hops found that takes the guest from its lowest site to a site at least 10 Å away, and counts from the lowest site. The search, in r²SCAN, pulled the guest from the low sites in many directions, ran elastic bands between some of them, converged the saddles that mattered, and relaxed to both sides of each. The other methods were run only at the first site and r²SCAN's one or two highest tops, so they can miss their own highest. It's that atom's own barrier, with no field and no other defect. The charge is the whole cell's, and the barrier has no correction for its images. The film's strain energy is that of its atoms as they stand, with the guest taken away, over the untouched film. Its lasting change compares the last site with the first, each emptied and relaxed. Two of the film's atoms count as bonded up to 0.33 Å over their covalent radii's sum, unless both are Si, Ge, B or P and they share two or more N, O or C neighbours. A bond is listed as broken or made only if their distance also changes by over 0.5 Å, and a metal's contacts with metals, Si or Ge aren't listed.", "this_charge's_mean_energy_over_the_stablest_at_mid-gap_eV": {"HSE06": 0.01}, "methods_spread_percent_of_r²SCAN's": 6, "methods_agree_on_the_cells'_order": true, "by_cell": {"cell 1": {"search": "4 paths that a learned potential proposed, 243 pulls (62 of them drawing together atoms of the film that had lost a bond) and 5 bands met 145 sites and 31 converged saddles, in 10,085 force calls, of which the last 3,731 gained little or nothing.", "r²SCAN": {"lowest_site": {"film's_bonds_changed": {"broken": {"Si–N": 2, "Si–C": 4}, "made": {"Si–N": 3, "Si–C": 2, "Si–Si": 1}}, "neighbours_Å": "C 2.07, N 2.27, N 2.32, N 2.35, Si 2.42, Si 2.63", "guest's_Bader_charge_e": 0.67, "cell's_moment_μB": 2.0, "guest's_Hirshfeld_moment_μB": 1.95, "highest_filled_level": {"over_the_film's_valence_edge_eV": -0.25, "share_on_the_guest": 0.69}, "lowest_empty_level": {"over_the_film's_valence_edge_eV": 1.74, "share_on_the_guest": 0.6}, "film's_strain_energy_eV": -0.42, "atoms_within_3.6_Å_of_the_guest_xyz": "C -1.34 0.27 -1.56; N -1.04 0.06 2.02; N 1.73 1.40 0.65; N 1.42 -1.32 1.33; Si -0.16 -1.47 1.91; Si -1.63 -2.07 0.16; N 1.39 1.01 -2.04; Si -0.29 1.66 -2.11; H 1.37 2.22 1.14; Si 2.27 0.17 1.81; Si -1.26 -1.26 -2.58; Si -2.83 0.21 1.42; Si 2.35 2.01 -0.96; N -3.06 -1.18 0.36; Si -0.14 1.07 3.13; N 0.37 -1.70 -2.83; N -1.10 -2.77 1.61; N -3.09 1.51 0.30; N -0.80 3.16 -1.15; N 1.54 -3.04 -0.67; Si -2.95 1.17 -1.48; Si 1.58 -0.49 -3.09; C -1.46 -2.86 -1.43"}, "highest_top": {"distance_from_the_lowest_site_Å": 6.2, "film's_bonds_changed_since_then": {"broken": {"Si–N": 2}, "made": {"Si–Si": 1, "Si–C": 2}}, "neighbours_Å": "H 1.76, H 2.04, N 2.08, N 2.08, Si 2.33", "guest's_Bader_charge_e": 0.7, "cell's_moment_μB": 2.0, "guest's_Hirshfeld_moment_μB": 1.85, "highest_filled_level": {"over_the_film's_valence_edge_eV": 0.44, "share_on_the_guest": 0.77}, "lowest_empty_level": {"over_the_film's_valence_edge_eV": 2.48, "share_on_the_guest": 0.44}, "film's_strain_energy_eV": -0.36, "atoms_within_3.6_Å_of_the_guest_xyz": "H -0.47 0.73 -1.53; H -1.76 -0.42 -0.94; N 0.37 0.62 1.95; N 2.01 -0.25 -0.50; C -1.11 -0.16 -1.81; H -0.04 -2.17 -0.70; H 0.04 -0.28 2.29; Si 2.03 0.40 1.06; Si -0.07 -1.76 -2.14; N -1.14 2.87 -1.16; H -2.64 0.04 2.02; C 2.56 2.16 0.90; Si 2.85 -0.64 -1.94; N 1.25 2.19 -2.44; Si 2.03 2.71 -0.91; H -0.51 -3.40 0.72; H 1.83 2.69 1.51"}, "hops": [{"top_eV": 1.5, "top_is": "the highest point of a pull or a band, as no saddle converged", "neighbours_at_the_top_Å": "H 1.73, H 1.79, N 2.08, N 2.19, N 2.43", "next_site_eV": 1.25, "neighbours_there_Å": "H 1.64, H 1.68, N 2.19, N 2.27, N 2.43", "guest_moves_Å": 2.5, "film's_largest_move_Å": 1.0, "lesser_sites_passed": 3}, {"top_eV": 1.97, "neighbours_at_the_top_Å": "H 1.54, H 1.61, N 1.94", "next_site_eV": 1.41, "neighbours_there_Å": "H 1.58, H 1.81, N 2.03, H 2.11", "guest_moves_Å": 2.0, "film's_largest_move_Å": 0.8}, {"neighbours_at_the_top_Å": "H 1.76, H 2.04, N 2.08, N 2.08, Si 2.33", "next_site_eV": 0.65, "neighbours_there_Å": "H 1.73, N 1.90, N 2.03, N 2.08, Si 2.16", "guest_moves_Å": 3.9, "film's_largest_move_Å": 0.9, "lesser_sites_passed": 3}, {"top_eV": 1.1, "neighbours_at_the_top_Å": "H 1.83, N 2.02, H 2.13, N 2.21, N 2.32, Si 2.36, Si 2.58", "next_site_eV": 0.88, "neighbours_there_Å": "N 1.86, N 1.99", "guest_moves_Å": 1.8, "film's_largest_move_Å": 0.7}, {"top_eV": 1.99, "neighbours_at_the_top_Å": "H 1.83, N 1.92, Si 2.67", "next_site_eV": 1.14, "neighbours_there_Å": "N 2.06, N 2.07, N 2.13, Si 2.55", "guest_moves_Å": 2.6, "film's_largest_move_Å": 1.3, "lesser_sites_passed": 2}, {"top_eV": 1.51, "neighbours_at_the_top_Å": "N 1.99, N 2.03, N 2.22, Si 2.31, N 2.31", "next_site_eV": 1.24, "guest_moves_Å": 0.7, "film's_largest_move_Å": 0.9, "lesser_sites_passed": 1}], "film's_bonds_changed_at_the_end": {"broken": {"Si–N": 2, "Si–C": 1}, "made": {"Si–N": 1, "Si–Si": 1, "Si–C": 2}}, "lasting_change_in_the_film_eV": 0.46}}, "cell 2": {"search": "9 paths that a learned potential proposed, 1112 pulls (310 of them drawing together atoms of the film that had lost a bond) and 21 bands met 316 sites and 113 converged saddles, in 41,505 force calls, of which the last 14,295 gained little or nothing.", "r²SCAN": {"lowest_site": {"film's_bonds_changed": {"broken": {"Si–N": 2, "Si–C": 1}}, "neighbours_Å": "H 1.71, N 1.96, N 1.96, Si 2.25, C 2.29, Si 2.43", "guest's_Bader_charge_e": 0.37, "cell's_moment_μB": 0, "lowest_empty_level": {"over_the_film's_valence_edge_eV": 1.36, "share_on_the_guest": 0.45}, "film's_strain_energy_eV": 2.45, "atoms_within_3.6_Å_of_the_guest_xyz": "H -0.41 1.63 -0.32; N 0.25 -1.94 0.06; N -1.05 -0.31 -1.62; Si -1.00 -0.39 1.98; C 1.75 -0.14 1.48; Si 2.39 0.41 -0.10; Si -0.73 1.34 -1.89; Si 1.13 -1.88 1.64; N 2.41 -0.87 -1.25; N -2.33 -1.40 1.24; Si -1.49 -2.58 0.23; N 0.95 1.33 -2.51; Si 1.48 -2.36 -1.17; Si 1.62 -0.34 -2.72; Si -1.10 -1.82 -2.49; H -1.81 2.34 1.40; H -2.88 1.72 0.15; C -0.11 -1.76 2.90; H 0.41 1.49 3.09"}, "highest_top": {"distance_from_the_lowest_site_Å": 7.7, "film's_bonds_changed_since_then": {"broken": {"Si–N": 3, "Si–C": 2}, "made": {"Si–N": 3, "Si–C": 2}}, "neighbours_Å": "H 1.64, N 2.01, C 2.11, Si 2.13, C 2.14", "guest's_Bader_charge_e": 0.39, "cell's_moment_μB": 0.0, "guest's_Hirshfeld_moment_μB": 0.02, "highest_filled_level": {"over_the_film's_valence_edge_eV": 0.49, "share_on_the_guest": 0.69}, "film's_strain_energy_eV": 3.02, "atoms_within_3.6_Å_of_the_guest_xyz": "H -1.49 0.31 0.60; N -0.39 0.34 -1.94; C 0.37 -0.88 1.88; Si 1.78 0.26 1.14; C 1.96 -0.24 -0.83; Si -1.37 -1.21 1.29; H -1.35 -0.02 -1.92; Si 0.85 -0.89 -2.18; H -0.30 -2.38 -0.91; H 0.48 2.27 1.24; N -1.52 -2.28 0.07; H 2.49 0.65 -1.20; H 2.65 -1.07 -0.66; C 1.54 2.13 1.49; C 0.34 -2.57 -1.83; H -1.81 2.47 -1.47; H 1.67 2.87 -0.98; Si -0.36 1.71 -3.12"}, "hops": [{"top_eV": 1.94, "neighbours_at_the_top_Å": "H 1.73, C 1.98, Si 2.23, Si 2.39", "next_site_eV": 1.58, "neighbours_there_Å": "H 1.58, C 1.98, N 2.06, H 2.12, Si 2.24", "guest_moves_Å": 2.3, "film's_largest_move_Å": 1.4, "lesser_sites_passed": 1}, {"top_eV": 2.83, "neighbours_at_the_top_Å": "H 1.74, C 1.87, N 2.19, Si 2.31, Si 2.48", "next_site_eV": 1.47, "neighbours_there_Å": "H 1.85, C 1.98, N 1.98, C 2.12, Si 2.13, Si 2.27", "guest_moves_Å": 4.4, "film's_largest_move_Å": 1.9, "lesser_sites_passed": 2}, {"top_eV": 3.47, "neighbours_at_the_top_Å": "N 1.91, C 1.96, N 2.03, Si 2.15, Si 2.25, C 2.30, Si 2.34, Si 2.41, C 2.59", "next_site_eV": 1.7, "neighbours_there_Å": "C 2.00, N 2.01, N 2.02, C 2.13, Si 2.19, Si 2.30", "guest_moves_Å": 2.8, "film's_largest_move_Å": 1.6, "lesser_sites_passed": 4}, {"top_eV": 3.46, "neighbours_at_the_top_Å": "H 1.71, N 1.87, H 1.91, Si 2.06, N 2.08, Si 2.19", "next_site_eV": 1.77, "neighbours_there_Å": "H 1.70, N 1.91, C 2.03, Si 2.13, N 2.32", "guest_moves_Å": 2.6, "film's_largest_move_Å": 1.2, "lesser_sites_passed": 3}, {"top_eV": 3.53, "neighbours_at_the_top_Å": "H 1.64, N 2.01, C 2.11, Si 2.13, C 2.14", "next_site_eV": 2.6, "neighbours_there_Å": "H 1.59, N 1.99, C 2.11, C 2.20, Si 2.22", "guest_moves_Å": 2.4, "film's_largest_move_Å": 1.2, "lesser_sites_passed": 3}, {"top_eV": 3.44, "neighbours_at_the_top_Å": "H 1.53, C 1.96, N 2.20, Si 2.25", "next_site_eV": 1.57, "neighbours_there_Å": "H 1.60, N 1.97, C 2.03, N 2.12, Si 2.26", "guest_moves_Å": 4.2, "film's_largest_move_Å": 1.6, "lesser_sites_passed": 9}], "film's_bonds_changed_at_the_end": {"made": {"Si–C": 1}}, "lasting_change_in_the_film_eV": 0.0}}}, "doubts": ["Some of these results are doubtful; see the notes after them."], "notes_on_the_results": {"doubts": ["At the lowest site in cell 1, the guest binds to or undoes a flaw of the cell's own (C with 5 bonds, N with 2 bonds), which may hold some of the charge, and may be rarer in a real film.", "At the highest top in cell 2, the state in HSE06 and DD-PBE0 has a moment of about 2 μB, but the structure was found with 0.", "At the lowest site in cell 2, the guest binds to or undoes a flaw of the cell's own (N with 4 bonds, Si with 5 bonds), which may hold some of the charge, and may be rarer in a real film.", "In the single step over the highest top in cell 2, one of the film's atoms moves 1.2 Å, and the guest only 0.3 Å. That may be what frees the guest, or a lower chain may avoid it."]}, "run_times": ["further relaxations at one charge, in r²SCAN at the searches' cutoff, in our DFT code, 2 runs (133 atoms): 154 to 168 s each on one H100.", "a stretch of the search for hops, in r²SCAN at the searches' cutoff, in our DFT code, 5 runs (133 atoms): 477 to 3,314 s each on one H100.", "searches for saddles and their ends with a learned potential, and not DFT, 4 runs (133 atoms): 507 to 549 s each on one shared H100.", "saddles from proposed paths, in r²SCAN at the searches' cutoff, in our DFT code, 2 runs (133 atoms): 243 to 375 s each on one H100.", "single points in r²SCAN, with the search for lower states, in our DFT code, 8 runs (132 to 133 atoms): 113 to 1,384 s each on 8 vCPUs (AMD EPYC 9755, Intel Xeon).", "single points in r²SCAN, then r²SCAN+rVV10, then PBEsol, with the search for lower states, in our DFT code, 6 runs (133 atoms): 232 to 719 s each on 8 vCPUs (AMD EPYC, AMD EPYC 9755, Intel Xeon).", "single points in HSE06, then DD-PBE0, with the search for lower states, in our DFT code, 6 runs (133 atoms): 35 to 55 s each on one H100.", "relaxations of the film with the guest taken out, in r²SCAN at the searches' cutoff, in our DFT code, 2 runs (132 atoms): 261 to 584 s each on 4 vCPUs (AMD EPYC 9755, Intel Xeon)."]}